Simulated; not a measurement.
{"film": "Ru", "face": "Ru(0001)", "precursor": "Ru(tmm)(CO)3", "co_reactants": ["N2H4"], "abbreviations": {"tmm": "trimethylenemethane, C4H6"}, "about": "A calculated cycle of thermal atomic layer deposition (ALD), in growth on one face of the film itself, so it says nothing of nucleation on another material. Its values are calculated, and use a measurement only where they say so. The precursor and the process may never have been tried, and volatility wasn't calculated. * marks an adsorbed species, (g) a gas and (s) a solid. Formulas show which atoms are joined, and no multiple bonds.", "caveat": "In rev-vdW-DF2's tests of this slab with Cl, CO and an adatom, a finer k-mesh than the energies' moved an energy of adsorption by up to 0.01 eV (0.5%), a wider cell (where the site was the same) by 0.01 eV (0.6%), and more held layers by 0.07 eV (3.3%), where the percentages are of those energies' mean size.", "series": ["Thermal ALD on Ru(0001) with N2H4, in which the metal's precursor changes", "Thermal ALD on Ru(0001) from Ru(tmm)(CO)3, in which the co-reactant changes", "Thermal ALD from Ru(tmm)(CO)3 and N2H4, in which the film or its face changes"], "conditions": "Ru(tmm)(CO)3 at 10 Pa for 2 s, then N2H4 at 100 Pa for 10 s, each followed by 5 s in vacuum.", "method": {"slab": "The slab was cut from the crystal at rev-vdW-DF2's lattice (a = 2.711, c = 4.276 Å), and is 6.4 Å thick, with its lowest 50% of atoms held.", "dft": "Plane-wave PAW DFT in our DFT code. Each adsorbed fragment and each step was calculated alone on a slab about 11 to 14 Å wide. Learned potentials proposed poses and paths, and rev-vdW-DF2 gave the structures and the adsorbates' harmonic vibrations. r²SCAN+rVV10, optB88-vdW and RPBE are single points on those. optB88-vdW is close kin to rev-vdW-DF2, so their agreement shows little. RPBE has no dispersion, and can leave a molecule unbound on those structures, which acts as a false barrier to its landing, so its kinetics means little for bulky precursors.", "network": "The steps were listed by rule: the loss of each ligand, the scissions of small fragments, chosen transfers of H and of ligands, and the ways to volatile products. A step outside that list may be faster. A metal complex or silane that any of our cycles doses is taken only in the pose in which it lands, even where a step makes it on the face. Some have a form that is lower by 0.2 to about 2 eV, so such a step can be far too slow. A larger ligand breaks down only by the one or two routes that a rough search with the learned potential PET-MAD found easiest, and takes H in one order. That choice matters: for one Ru precursor, adding other cycles' carbon fragments cut the growth 7 to 600 times, and the precursor's own deposition thousands of times.", "rates": "Harmonic transition-state theory, on the adsorbates' own modes less a saddle's lowest, with those under 50 cm⁻¹ raised to that, and ideal gases with their full entropy. There's no tunnelling, and equivalent paths count once. Diffusion and a molecule's landing in its adsorbed state are assumed to have no barrier. An atom joins or leaves a solid, with no barrier, as a bare adatom. On a flat face a lone one usually lies well above the solid, so the last ligand may leave more easily at a real step or island. A metal atom can also do so with one of the face's O, as at a kink, and in a further run with one halogen. Either can give etching, which may or may not be real. Where DFT's layers of a compound film's own elements, or of Al or Zn, gather into islands, atoms also pass straight between those and the solids, which can speed etching as well as growth, though a step's values are a lone adatom's. Other atoms first have to leave theirs.", "simulation": "Our own mean-field rate equations, with 15 sites a nm² and nothing fitted to measurements, ran from the clean face for up to 100 cycles. Residues can go on building up for thousands, so even a growth that isn't marked as still changing may later fall, or stop. By-products never return, one with a metal, Si or B but no C or H leaves no faster than its vapour pressure in that functional allows (where it isn't also a reactant, and the calculated solids and 100 Pa of O2 can make it up; RPBE's is often many powers of ten above the others', and can give false etching), and the face keeps its structure. In a cycle, residues stay on top and block the face, and a solid that their chemical potentials favour is only noted. The precursor was also run by itself, on the steps that all its cycles on this face share, and once more with its metal's carbides, nitrides, oxides and phosphides free to grow and one atomic layer of the film within reach. Any carbon of its own can also become graphite, with no barrier, in a third such run, and in no other. In those three its own O, and its N except on a nitride, are crowded as its other fragments are. No other solid has a surface of its own, so the model can miss the growth of an oxide that ends a real window. The cycles ended sooner only where they repeated exactly, or were very slow to integrate. Any others are marked as still changing if their deposit varied by over 5% plus 0.005 atoms a nm² in the last 30, unless they swing. A swing's mean can depend on the time steps. Bare foreign adatoms that are under 1e-20 a site name no solid, unless the face also holds islands of them, or bare carbon chains.", "crowding": "A fragment's binding weakens as in DFT's layers of it, or of one with the same two or more atoms other than H, and steeply beyond the densest, which a small cell can make too sharp for a large ligand. Any other, and NH3, is raised by the layer's spreading pressure times its van der Waals footprint, and if it's volatile by at most its binding. Any attraction in DFT's layers is left out, unless single atoms gather into islands. A gas with a calculated vapour pressure counts as volatile above 1e-4 Pa, a sharp switch that can itself start or stop the growth. Only this cycle's own layers lend their curves, so another cycle on this face may crowd the same fragment differently. A molecule that may lie on top of the layer takes almost no room, so one that evaporates slowly can pile up past a layer. A metal complex's saddle is raised as its reactants are, and any other by the mean of its two sides. There are no hydrogen bonds between unlike species, so NH3 and H2O are hindered too much. In 5678 of our rev-vdW-DF2 calculations of a fragment or a saddle in a layer of another, made after this rule was chosen, the mean rise was 0.52 eV, and 0.80 eV by this rule, whose mean error was 0.50 eV (77% of the rises' mean size). 40% of those layers were of O, CO, Cl or F, and 75% on pure metals. A full layer can jam, since a step's products need their whole size in it, which can give a false lack of growth. Growth can be very sensitive to those sizes: making one residue 7% smaller cut one cycle's a hundredfold, and giving fragments that differ only in H their own sizes, in place of one, moved some onsets by over 200 K, in several functionals alike. The model also assumes that H crowds only H, that bare metal atoms crowd only each other, that a co-reactant's own O, N, halogen, Si, B, Al or Zn species crowd only each other (but for O beside a halide or oxide precursor), and that all the rest crowd each other. In DFT's layers those groups do crowd each other. The assumption stands in for a real layer's defects and for reactions on top of it, so the groups' amounts can add up to more than a real face holds. One further run has a single group. Where a layer was calculated in two cells, and its lone fragment binds more strongly in the wider one than in the narrower, that gain is left out, as is any smaller repulsion."}, "checks_against_measurements": ["This model missed our pass mark against published processes (70% of each outcome right, and temperatures within 50 K, better than guessing their median and 75% in order). So did an earlier version, whose cases guided its changes. It ran at its own doses, on flat faces, and is fitted to no case, but wasn't built blind to any. Growth counted, self-limited or not, at any temperature that the paper tried, unless one foreign solid stayed favoured. The figures are rev-vdW-DF2's. Its new cases are too few for a pass. Of 6 processes that grew the metal, it grew it in 3, but all of those are just old cases with one more dose. In 6 that grew an oxide or a nitride, it grew no metal, but nothing else either. For 7 precursors, its temperatures of decomposition were a mean 219 K from the published ones (42% of the absolute temperature; +162 K with its sign), or 120 K (23%; +40 K) if their carbon can become graphite, against 85 K for guessing their median. Many of the published ones are only upper bounds, and one is disputed. On the old cases, which are no test of the changes, it grew the metal in 19 of the 24 that did (RPBE in 4, and rev-vdW-DF2 in 2 if every adsorbate crowds every other), and wrongly in 3 of the 11 that didn't. It was off by 78 K (16%; +58 K) in 18 lowest reported temperatures of growth, against 47 K for guessing, and by 267 K (50%; +255 K) in 8 of decomposition, or 126 K (24%; +37 K) with graphite, against 86 K. Temperatures outside 50 to 650 °C count as those ends, and without graphite 9 of the 15 precursors didn't decompose below 650 °C. Most of the processes that grew the metal burn the ligands of Ru, Rh or Ir, and none confirms the model's growth from a chloride, or of a silicide or an aluminide.", "Against the tabulated enthalpies of 26 whole reactions of 12 precursors (halides, carbonyls and RuO₄), for each molecule of precursor, the mean absolute error was 1.57 eV (47% of the mean size) in rev-vdW-DF2, 1.59 (47%) in r²SCAN+rVV10, 1.94 (57%) in optB88-vdW and 1.76 (52%) in RPBE. Every one was too far uphill in every method, so the methods' spread doesn't show this error. VASP repeated three of them in all but RPBE, and was a further 0.05 to 0.36 eV uphill (2% to 13% of the error). In rev-vdW-DF2, 93 differences between them of over 0.3 eV (5.1 on average) were 15% off, and 95% had the right sign. So rev-vdW-DF2 missed our pass mark (0.5 eV and 15%). For 3 that burn two precursors' ligands, the mean absolute error was 5.53 eV (8.9% of the mean size) in rev-vdW-DF2, 4.46 (7.1%) in r²SCAN+rVV10, 5.67 (9.1%) in optB88-vdW and 4.88 (7.8%) in RPBE. So rev-vdW-DF2 missed our pass mark (the same).", "Against 15 barriers of small molecules on Ru, Rh, Ir and NiAl, derived from measurements (three are those of functionals that match molecular beams, one of them RPBE), the mean absolute error was 0.41 eV (46% of the mean size) in rev-vdW-DF2, 0.50 (55%) in r²SCAN+rVV10, 0.35 (39%) in optB88-vdW and 0.16 (18%) in RPBE. On average rev-vdW-DF2 put the 7 from the gas 0.56 eV (77%) too low, the 5 splittings on the surface 0.29 eV (31%) too low and the 3 recombinations 0.28 eV (22%) too high. In rev-vdW-DF2, 29 differences between them of over 0.2 eV (0.87 on average) were 58% off, and 86% had the right sign. So rev-vdW-DF2 missed our pass mark (0.2 eV and 25%, with differences under 50% off and 85% right in sign). RPBE met it. Trends between faces are barely tested. No measured case had a halogen, a precursor or a large ligand, or was on Mo or a silicide.", "Against 9 binding energies of H, O and small molecules on Ru, Rh and Ir, derived from measurements, the mean absolute error was 0.33 eV (29% of the mean size) in rev-vdW-DF2, 0.49 (43%) in r²SCAN+rVV10, 0.33 (29%) in optB88-vdW and 0.29 (25%) in RPBE. In rev-vdW-DF2, all of them were too strong. RPBE's error is mostly that of NH₃ and two alkanes, which it binds too weakly or not at all. In rev-vdW-DF2, 7 differences between them of over 0.2 eV (0.61 on average) were 25% off, and 100% had the right sign. So rev-vdW-DF2 missed our pass mark (0.2 eV and 25%, with differences under 50% off and 85% right in sign). Trends between faces are barely tested. No measured case had a halogen, a precursor or a large ligand, or was on Mo or a compound."], "this_network": {"fragments": 70, "steps": {"with a saddle": 103, "with no saddle on their lowest proposed path": 2, "with an estimated top": 2}, "layers": 17}, "how_steps_are_given": "Each functional's list is the reaction energy and the barrier (electronic, in eV), and log10 of the rate constant per second at 200, 300 and 400 °C. All are for the bare face, and count from reactants that lie apart, so crowding changes them. A rate is the constant times each reactant's coverage, and a landing's is for one site at its dose's pressure. The bonds and the prefactor are rev-vdW-DF2's, and the prefactor goes with the electronic barrier at 300 °C. The lists of fastest steps rank only scissions, chosen transfers and desorption, and not additions or most other reverse steps, which may be faster.", "cycle": {"simulation": "rev-vdW-DF2's at 350 °C", "outcome": "self-limited growth", "its last cycle's balance for each Ru atom, to two figures, without traces but with side reactions, which an endless supply of gas can make huge": "Ru(tmm)(CO)3(g) + 12 N2H4(g) → Ru(s) + 0.13 C2H2(g) + 1.1 NHNH(g) + 3.7 HCN(g) + 3 CO(g) + 25 H2(g) + 9.3 N2(g)", "route": "One closed route along that cycle's net flows, for one unit of Ru. Others run beside it, so its net reaction needn't be the balance.", "net": {"reaction": "Ru(tmm)(CO)3(g) + 2 N2H4(g) → Ru(s) + 4 HCN(g) + 3 CO(g) + 5 H2(g)", "electronic energy, and free energy at 200, 300 and 400 °C with each gas at 1 bar, in eV": {"rev-vdW-DF2": [7.03, -0.49, -1.74, -3.01], "r²SCAN+rVV10": [7.91, 0.4, -0.86, -2.13], "optB88-vdW": [6.58, -0.94, -2.2, -3.47], "RPBE": [6.13, -1.39, -2.65, -3.91]}, "agreement": "The functionals agree on the sign at 300 °C, where they differ by up to 1.79 eV, or 96% of its mean size.", "by_other_methods": {"about": "Enthalpy at 298 K, partly from measurement. The gases and the solid's free atoms are in each method, in Gaussians, with rev-vdW-DF2's vibrations. The atoms condense by their elements' measured enthalpies of sublimation (CRC Handbook, 2000), and a compound forms from its elements in rev-vdW-DF2. It has no spin–orbit coupling, whose lowering of a heavy atom would put deposition further downhill. No rate or simulation uses it. Against the tabulated enthalpies of 12 reductions of gaseous halides and oxides by H₂, the mean absolute error was 0.46 eV (20% of the mean size) in ωB97M-V, 0.55 (23%) in ωB97M(2) and 0.35 (15%) in CCSD(T). So ωB97M-V missed our pass mark (0.5 eV and 15%). On the 26 reactions by which the slabs' methods were checked, the mean absolute error was 0.72 eV (21% of the mean size) in ωB97M-V, 0.85 (25%) in ωB97M(2) and 0.32 (9.4%) in CCSD(T). On the 3 that burn ligands, the mean absolute error was 1.68 eV (2.7% of the mean size) in ωB97M-V, 1.68 (2.7%) in ωB97M(2) and 0.32 (2.1%) in CCSD(T) (on the 1 that gave a value). No scored case had Rh or Ir.", "enthalpy_at_25_°C_eV": {"CCSD(T)": 4.04, "ωB97M-V": 4.14, "ωB97M(2)": 4.66}}}, "doses": [{"dose": "Ru(tmm)(CO)3", "sum": "Ru(tmm)(CO)3(g) → Ru(s) + CH2CC* + 3 CO(g) + 3/2 H2(g) + CH*", "steps": [{"step": "Ru(tmm)(CO)3(g) → Ru(tmm)(CO)3*", "rev-vdW-DF2": [-3.4, 0.0, 3.7, 3.7, 3.6], "r²SCAN+rVV10": [-4.0, 0.0, 3.7, 3.7, 3.6], "optB88-vdW": [-3.22, 0.0, 3.7, 3.7, 3.6], "RPBE": [-1.07, 0.0, 3.7, 3.7, 3.6]}, {"step": "Ru(tmm)(CO)3* → Ru(CH2C(CH)CH2)(CO)3* + H*", "rev-vdW-DF2": [-0.92, 0.36, 10.1, 10.5, 10.9], "r²SCAN+rVV10": [-1.0, 0.38, 9.9, 10.4, 10.8], "optB88-vdW": [-0.76, 0.49, 8.8, 9.5, 10.0], "RPBE": [-0.58, 0.59, 7.6, 8.5, 9.2], "bonds_at_the_saddle": "C–H 1.55 Å", "log10_prefactor": 13.7}, {"step": "Ru(CH2C(CH)CH2)(CO)3* → Ru(CO)3* + CH2C(CH)CH2*", "note": "Its top isn't a converged saddle, but is held where a learned potential's was.", "rev-vdW-DF2": [-0.03, 0.51, 7.8, 8.9, 9.6], "r²SCAN+rVV10": [-0.03, 0.59, 7.0, 8.2, 9.0], "optB88-vdW": [-0.05, 0.41, 8.9, 9.8, 10.4], "RPBE": [-0.11, 0.17, 11.4, 11.8, 12.1], "log10_prefactor": 13.4}, {"step": "Ru(CO)3* → Ru(CO)2* + CO*", "note": "Its top isn't a converged saddle, but is held where a learned potential's was.", "rev-vdW-DF2": [-0.11, 0.21, 11.0, 11.3, 11.6], "r²SCAN+rVV10": [-0.18, 0.24, 10.7, 11.1, 11.4], "optB88-vdW": [-0.08, 0.23, 10.8, 11.2, 11.5], "RPBE": [-0.05, 0.26, 10.4, 10.9, 11.2], "log10_prefactor": 13.2}, {"step": "CH2C(CH)CH2* → CH2C(C)CH2* + H*", "rev-vdW-DF2": [-0.33, 0.27, 11.1, 11.5, 11.8], "r²SCAN+rVV10": [-0.38, 0.26, 11.2, 11.6, 11.8], "optB88-vdW": [-0.29, 0.3, 10.7, 11.2, 11.5], "RPBE": [-0.29, 0.3, 10.7, 11.2, 11.5], "bonds_at_the_saddle": "C–H 1.59 Å", "log10_prefactor": 13.8}, {"step": "CH2C(C)CH2* → CH2C(C)CH* + H*", "rev-vdW-DF2": [0.1, 0.64, 7.6, 8.6, 9.3], "r²SCAN+rVV10": [0.06, 0.63, 7.7, 8.7, 9.4], "optB88-vdW": [0.21, 0.74, 6.5, 7.7, 8.5], "RPBE": [0.19, 0.72, 6.8, 7.9, 8.7], "bonds_at_the_saddle": "C–H 1.65 Å", "log10_prefactor": 14.2}, {"step": "CH2C(C)CH* → CH2CC* + CH*", "rev-vdW-DF2": [-0.5, 0.8, 5.6, 7.0, 8.0], "r²SCAN+rVV10": [-0.6, 0.85, 5.0, 6.5, 7.6], "optB88-vdW": [-0.48, 0.77, 5.9, 7.2, 8.2], "RPBE": [-0.49, 0.66, 7.0, 8.2, 9.0], "bonds_at_the_saddle": "C–C 1.87 Å", "log10_prefactor": 14.0}, {"step": "Ru(CO)2* → Ru(CO)* + CO*", "rev-vdW-DF2": [0.18, 0.41, 9.1, 9.9, 10.5], "r²SCAN+rVV10": [0.25, 0.51, 8.0, 9.0, 9.7], "optB88-vdW": [0.07, 0.33, 10.0, 10.6, 11.1], "RPBE": [-0.23, 0.13, 12.1, 12.4, 12.6], "bonds_at_the_saddle": "Ru–O 3.27 Å", "log10_prefactor": 13.5}, {"step": "Ru(CO)* → Ru* + CO*", "rev-vdW-DF2": [-0.19, 0.27, 10.0, 10.5, 10.9], "r²SCAN+rVV10": [-0.21, 0.27, 9.9, 10.5, 10.8], "optB88-vdW": [-0.22, 0.26, 10.1, 10.5, 10.9], "RPBE": [-0.22, 0.31, 9.6, 10.2, 10.6], "bonds_at_the_saddle": "Ru–C 2.84 Å", "log10_prefactor": 12.9}, {"step": "CO* → CO(g)", "times": "3", "rev-vdW-DF2": [2.03, 2.03, -5.3, -1.7, 0.8], "r²SCAN+rVV10": [2.22, 2.22, -7.3, -3.4, -0.6], "optB88-vdW": [1.99, 1.99, -4.8, -1.3, 1.1], "RPBE": [1.65, 1.65, -1.2, 1.7, 3.7], "log10_prefactor": 16.2}, {"step": "2 H* → H2*, with no saddle by assumption", "times": "3/2", "note": "Many starts of H2* fell apart as they relaxed on the learned potential PET-MAD, so the simulation lets it split and rejoin with no saddle, beside any path that has one. DFT didn't test that.", "reaction_energy_eV": {"rev-vdW-DF2": 0.71, "r²SCAN+rVV10": 0.77, "optB88-vdW": 0.67, "RPBE": 0.66}}, {"step": "H2* → H2(g)", "times": "3/2", "rev-vdW-DF2": [0.52, 0.52, 9.1, 9.9, 10.5], "r²SCAN+rVV10": [0.69, 0.69, 7.3, 8.5, 9.3], "optB88-vdW": [0.44, 0.44, 9.9, 10.6, 11.1], "RPBE": [0.28, 0.28, 11.6, 12.0, 12.3], "log10_prefactor": 14.5}, {"step": "Ru* → Ru(s)", "reaction_energy_eV": {"rev-vdW-DF2": -1.34, "r²SCAN+rVV10": -1.37, "optB88-vdW": -1.26, "RPBE": -1.24}}]}, {"dose": "N2H4", "sum": "2 N2H4(g) + CH2CC* + CH* → 4 HCN(g) + 7/2 H2(g)", "steps": [{"step": "N2H4(g) → N2H4*", "times": "2", "rev-vdW-DF2": [-1.74, 0.0, 5.2, 5.1, 5.1], "r²SCAN+rVV10": [-1.91, 0.0, 5.2, 5.1, 5.1], "optB88-vdW": [-1.68, 0.0, 5.2, 5.1, 5.1], "RPBE": [-0.78, 0.0, 5.2, 5.1, 5.1]}, {"step": "CH2CC* → CH2C* + C*", "rev-vdW-DF2": [-0.57, 1.02, 2.2, 4.1, 5.4], "r²SCAN+rVV10": [-0.69, 1.01, 2.3, 4.1, 5.4], "optB88-vdW": [-0.57, 1.03, 2.1, 4.0, 5.3], "RPBE": [-0.53, 1.03, 2.1, 4.0, 5.3], "bonds_at_the_saddle": "C–C 2.02 Å", "log10_prefactor": 13.1}, {"step": "N2H4* → 2 NH2*", "times": "2", "rev-vdW-DF2": [-1.65, 0.31, 10.5, 11.0, 11.3], "r²SCAN+rVV10": [-1.76, 0.4, 9.5, 10.2, 10.6], "optB88-vdW": [-1.67, 0.26, 11.0, 11.4, 11.7], "RPBE": [-1.59, 0.29, 10.7, 11.1, 11.4], "bonds_at_the_saddle": "N–N 1.89 Å", "log10_prefactor": 13.7}, {"step": "CH2C* → CHC* + H*", "rev-vdW-DF2": [-0.1, 0.81, 6.2, 7.5, 8.4], "r²SCAN+rVV10": [-0.18, 0.77, 6.6, 7.8, 8.7], "optB88-vdW": [0.03, 0.94, 4.8, 6.3, 7.4], "RPBE": [0.05, 0.93, 4.9, 6.4, 7.4], "bonds_at_the_saddle": "C–H 1.48 Å", "log10_prefactor": 14.6}, {"step": "CHC* → CH* + C*", "rev-vdW-DF2": [-0.3, 1.04, 2.1, 3.9, 5.3], "r²SCAN+rVV10": [-0.41, 1.07, 1.8, 3.7, 5.1], "optB88-vdW": [-0.32, 1.03, 2.2, 4.0, 5.4], "RPBE": [-0.26, 1.05, 2.0, 3.9, 5.2], "bonds_at_the_saddle": "C–C 2.12 Å", "log10_prefactor": 13.1}, {"step": "NH2* → NH* + H*", "times": "4", "rev-vdW-DF2": [-0.68, 0.69, 7.2, 8.2, 9.0], "r²SCAN+rVV10": [-0.77, 0.69, 7.2, 8.2, 9.0], "optB88-vdW": [-0.62, 0.75, 6.6, 7.7, 8.5], "RPBE": [-0.55, 0.79, 6.1, 7.3, 8.2], "bonds_at_the_saddle": "N–H 1.36 Å", "log10_prefactor": 14.3}, {"step": "CH* → C* + H*", "times": "2", "rev-vdW-DF2": [0.05, 0.84, 5.2, 6.6, 7.6], "r²SCAN+rVV10": [-0.04, 0.82, 5.4, 6.8, 7.8], "optB88-vdW": [0.11, 0.9, 4.6, 6.1, 7.2], "RPBE": [0.12, 0.9, 4.7, 6.2, 7.2], "bonds_at_the_saddle": "C–H 1.62 Å", "log10_prefactor": 14.1}, {"step": "NH* → H* + N*", "times": "4", "rev-vdW-DF2": [-0.18, 1.07, 3.3, 5.1, 6.3], "r²SCAN+rVV10": [-0.25, 1.1, 3.0, 4.8, 6.1], "optB88-vdW": [-0.13, 1.12, 2.9, 4.7, 6.0], "RPBE": [-0.15, 1.09, 3.2, 5.0, 6.2], "bonds_at_the_saddle": "N–H 1.44 Å", "log10_prefactor": 14.5}, {"step": "C* + N* → CN*", "times": "4", "rev-vdW-DF2": [0.95, 2.32, -10.8, -6.6, -3.6], "r²SCAN+rVV10": [1.06, 2.52, -13.0, -8.4, -5.1], "optB88-vdW": [0.9, 2.32, -10.9, -6.6, -3.6], "RPBE": [0.79, 2.24, -10.0, -5.8, -2.9], "bonds_at_the_saddle": "C–N 1.90 Å", "log10_prefactor": 13.8}, {"step": "CN* + H* → HCN*", "times": "4", "rev-vdW-DF2": [0.1, 0.85, 4.3, 5.9, 7.0], "r²SCAN+rVV10": [0.2, 0.9, 3.7, 5.4, 6.6], "optB88-vdW": [0.11, 0.86, 4.2, 5.8, 6.9], "RPBE": [0.16, 0.84, 4.4, 6.0, 7.1], "bonds_at_the_saddle": "C–H 1.47 Å", "log10_prefactor": 13.4}, {"step": "HCN* → HCN(g)", "times": "4", "rev-vdW-DF2": [2.05, 2.05, -4.6, -0.9, 1.7], "r²SCAN+rVV10": [2.3, 2.3, -7.3, -3.1, -0.2], "optB88-vdW": [1.86, 1.86, -2.7, 0.7, 3.1], "RPBE": [1.21, 1.21, 4.3, 6.4, 8.0], "log10_prefactor": 17.1}, {"step": "2 H* → H2*, with no saddle by assumption", "times": "7/2", "values": "as above"}, {"step": "H2* → H2(g)", "times": "7/2", "values": "as above"}]}]}, "competing_reactions": {"fastest_steps_of_each_reactant_and_ligand": {"Ru(tmm)(CO)3*": [{"step": "Ru(tmm)(CO)3* → Ru(CH2C(CH)CH2)(CO)3* + H*", "values": "as above"}, {"step": "Ru(tmm)(CO)3* → Ru(tmm)(CO)2* + CO*", "rev-vdW-DF2": [-0.79, 0.26, 9.1, 9.7, 10.1], "r²SCAN+rVV10": [-0.8, 0.28, 8.9, 9.4, 9.9], "optB88-vdW": [-0.86, 0.24, 9.4, 9.9, 10.2], "RPBE": [-0.97, 0.3, 8.7, 9.3, 9.8], "bonds_at_the_saddle": "Ru–C 2.22 Å", "log10_prefactor": 11.9}, {"step": "Ru(tmm)(CO)3* → Ru(CO)3* + tmm*", "note": "Its top is the highest of several saddles.", "rev-vdW-DF2": [-1.14, 0.41, 8.4, 9.1, 9.6], "r²SCAN+rVV10": [-1.18, 0.39, 8.6, 9.3, 9.7], "optB88-vdW": [-1.15, 0.49, 7.6, 8.4, 9.0], "RPBE": [-1.01, 0.68, 5.6, 6.8, 7.6], "bonds_at_the_saddle": "Ru–C 2.17 Å", "log10_prefactor": 12.7}, {"step": "Ru(tmm)(CO)3* → Ru(tmm)(CO)3(g)", "rev-vdW-DF2": [3.4, 3.4, -18.3, -12.0, -7.5], "r²SCAN+rVV10": [4.0, 4.0, -24.7, -17.2, -12.0], "optB88-vdW": [3.22, 3.22, -16.4, -10.3, -6.1], "RPBE": [1.07, 1.07, 6.5, 8.5, 9.9], "log10_prefactor": 17.9}], "N2H4*": [{"step": "N2H4* → 2 NH2*", "values": "as above"}, {"step": "N2H4* → NH2NH* + H*", "rev-vdW-DF2": [-0.74, 0.86, 6.3, 7.6, 8.4], "r²SCAN+rVV10": [-0.81, 0.93, 5.6, 7.0, 7.9], "optB88-vdW": [-0.68, 0.9, 5.9, 7.2, 8.2], "RPBE": [-0.61, 0.92, 5.7, 7.1, 8.0], "bonds_at_the_saddle": "N–H 1.53 Å", "log10_prefactor": 15.1}, {"step": "N2H4* → N2H4(g)", "rev-vdW-DF2": [1.74, 1.74, -0.6, 2.4, 4.5], "r²SCAN+rVV10": [1.91, 1.91, -2.5, 0.9, 3.2], "optB88-vdW": [1.68, 1.68, 0.0, 2.9, 5.0], "RPBE": [0.78, 0.78, 9.5, 10.8, 11.7], "log10_prefactor": 17.7}], "tmm*": [{"step": "tmm* → CH2C(CH)CH2* + H*", "rev-vdW-DF2": [0.2, 0.77, 6.4, 7.6, 8.4], "r²SCAN+rVV10": [0.14, 0.75, 6.6, 7.7, 8.5], "optB88-vdW": [0.34, 0.91, 5.0, 6.4, 7.4], "RPBE": [0.33, 0.88, 5.2, 6.6, 7.6], "bonds_at_the_saddle": "C–H 1.60 Å", "log10_prefactor": 14.4}], "CO*": [{"step": "CO* → CO(g)", "values": "as above"}, {"step": "CO* → C* + O*", "rev-vdW-DF2": [-0.25, 2.03, -8.7, -5.1, -2.5], "r²SCAN+rVV10": [-0.44, 2.07, -9.1, -5.4, -2.8], "optB88-vdW": [-0.18, 2.13, -9.8, -5.9, -3.2], "RPBE": [0.21, 2.42, -12.9, -8.5, -5.4], "bonds_at_the_saddle": "C–O 1.77 Å", "log10_prefactor": 12.8}]}, "the_precursor_alone": {"about": "One dose and purge of the precursor on the clean face at 400 °C, in rev-vdW-DF2's simulation.", "gases_given_off_less_taken_up_per_nm2": {"CO(g)": 13, "H2(g)": 10, "Ru(tmm)(CO)3(g)": -4.3, "C2H2(g)": 2.2, "CH3CCH(g)": 0.023}, "left_on_each_nm2": {"C2*": 5.3, "CHC*": 0.43, "CH2CC*": 0.36, "CH*": 0.33, "C*": 0.052}, "one_of_its_routes": "Ru(tmm)(CO)3(g) → Ru(s) + C2H2(g) + 3 CO(g) + 2 H2(g) + C2*", "steps": [{"step": "Ru(tmm)(CO)3(g) → Ru(tmm)(CO)3*", "values": "as above"}, {"step": "Ru(tmm)(CO)3* → Ru(CH2C(CH)CH2)(CO)3* + H*", "values": "as above"}, {"step": "Ru(CH2C(CH)CH2)(CO)3* → Ru(CO)3* + CH2C(CH)CH2*", "values": "as above"}, {"step": "Ru(CO)3* → Ru(CO)2* + CO*", "values": "as above"}, {"step": "CH2C(CH)CH2* → CH2C(C)CH2* + H*", "values": "as above"}, {"step": "CH2C(C)CH2* → CH2C(C)CH* + H*", "values": "as above"}, {"step": "CH2C(C)CH* → CH2CC* + CH*", "values": "as above"}, {"step": "Ru(CO)2* → Ru(CO)* + CO*", "values": "as above"}, {"step": "CH2CC* → CH2C* + C*", "values": "as above"}, {"step": "Ru(CO)* → Ru* + CO*", "values": "as above"}, {"step": "CH2C* → CHC* + H*", "values": "as above"}, {"step": "CHC* → C2* + H*", "rev-vdW-DF2": [0.48, 1.31, 0.7, 2.9, 4.5], "r²SCAN+rVV10": [0.42, 1.31, 0.7, 2.9, 4.5], "optB88-vdW": [0.52, 1.35, 0.3, 2.6, 4.2], "RPBE": [0.55, 1.37, 0.0, 2.4, 4.0], "bonds_at_the_saddle": "C–H 1.60 Å", "log10_prefactor": 14.4}, {"step": "CO* → CO(g)", "times": "3", "values": "as above"}, {"step": "C* + H* → CH*", "rev-vdW-DF2": [-0.05, 0.79, 4.9, 6.4, 7.5], "r²SCAN+rVV10": [0.04, 0.86, 4.2, 5.8, 7.0], "optB88-vdW": [-0.11, 0.79, 5.0, 6.4, 7.5], "RPBE": [-0.12, 0.78, 5.1, 6.6, 7.6], "bonds_at_the_saddle": "C–H 1.62 Å", "log10_prefactor": 13.4}, {"step": "2 CH* → C2H2*", "rev-vdW-DF2": [0.42, 1.22, -0.2, 2.1, 3.7], "r²SCAN+rVV10": [0.53, 1.34, -1.6, 1.0, 2.7], "optB88-vdW": [0.45, 1.23, -0.4, 2.0, 3.6], "RPBE": [0.38, 1.17, 0.3, 2.5, 4.1], "bonds_at_the_saddle": "C–C 2.09 Å", "log10_prefactor": 12.8}, {"step": "C2H2* → C2H2(g)", "rev-vdW-DF2": [3.22, 3.22, -17.1, -11.2, -7.1], "r²SCAN+rVV10": [3.5, 3.5, -20.1, -13.7, -9.2], "optB88-vdW": [3.0, 3.0, -14.8, -9.3, -5.5], "RPBE": [2.42, 2.42, -8.7, -4.2, -1.1], "log10_prefactor": 17.1}, {"step": "2 H* → H2*, with no saddle by assumption", "times": "2", "values": "as above"}, {"step": "H2* → H2(g)", "times": "2", "values": "as above"}, {"step": "Ru* → Ru(s)", "values": "as above"}]}, "by_thermodynamics": {"about": "Each reactant's most favourable overall reaction by itself or with the film, whatever its rate, among the calculated solids and this network's gases, by rev-vdW-DF2's free energy at 300 °C.", "Ru(tmm)(CO)3": {"reaction": "Ru(tmm)(CO)3(g) → Ru(s) + 4 C(s) + 3/2 CO2(g) + 3/2 CH4(g)", "electronic energy, and free energy at 200, 300 and 400 °C with each gas at 1 bar, in eV": {"rev-vdW-DF2": [-3.36, -4.34, -4.53, -4.72], "r²SCAN+rVV10": [-3.42, -4.4, -4.59, -4.78], "optB88-vdW": [-3.28, -4.26, -4.45, -4.64], "RPBE": [-2.65, -3.63, -3.83, -4.01]}, "agreement": "The functionals agree on the sign at 300 °C, where they differ by up to 0.76 eV, or 17% of its mean size."}, "N2H4": {"reaction": "N2H4(g) → 2 H2(g) + N2(g)", "electronic energy, and free energy at 200, 300 and 400 °C with each gas at 1 bar, in eV": {"rev-vdW-DF2": [-0.21, -1.88, -2.13, -2.38], "r²SCAN+rVV10": [-0.06, -1.73, -1.98, -2.23], "optB88-vdW": [-0.34, -2.0, -2.25, -2.51], "RPBE": [-0.4, -2.07, -2.32, -2.57]}, "agreement": "The functionals agree on the sign at 300 °C, where they differ by up to 0.34 eV, or 16% of its mean size."}}, "decomposition_in_the_gas": {"method": "Single points in Gaussian bases in our DFT code, on PBE0-D3(BJ) structures, for the single steps that a search with the learned potential OrbMol-v2 found likeliest. Saddles have transition-state theory's rates, and bonds that break without one a ceiling, from rejoining at every collision. The rates are for 10 Pa of the vapour in 100 Pa of N2, and are forward ones alone, so less is lost where the products rejoin. Surfaces, chains and routes of several steps aren't counted, and can be far faster. Against 5 measured rates of silanes' and aluminium alkyls' eliminations at high pressure, the rates were off by a mean factor of 18.1 in ωB97M-V, 19.8 in PBE0-D3(BJ) and 86.0 in r²SCAN-D4. As free-energy barriers, in ωB97M-V, 8 differences between them of over 0.2 eV (0.68 on average) were 29% off, and 100% had the right sign. So ωB97M-V missed our pass mark (tenfold, with differences under 50% off and 85% right in sign). No transition metal's rate was checked, nor the slowing at low pressure. These rates aren't in the simulation.", "Ru(tmm)(CO)3": {"fastest_at_400_°C": "Ru(tmm)(CO)3 → Ru(tmm)(CO)2 + CO", "log10 of a ceiling on the calculated channels' forward rate per second at 200, 300 and 400 °C": {"ωB97M-V": [-0.9, 2.5, 4.6], "PBE0-D3(BJ)": [-3.2, 0.6, 3.2], "r²SCAN-D4": [-3.7, 0.2, 2.9], "ωB97M(2)": [-2.6, 1.1, 3.6], "CCSD(T)": [-1.5, 2.0, 4.3]}}, "N2H4": {"fastest_at_400_°C": "N2H4 → 2 NH2", "doubts": ["The total lacks N2H4 → NHNH + H2, which has no rate but may be faster."], "log10 of a ceiling on the calculated channels' forward rate per second at 200, 300 and 400 °C": {"ωB97M-V": [-16.7, -11.6, -8.0], "PBE0-D3(BJ)": [-16.1, -11.1, -7.6], "r²SCAN-D4": [-13.5, -9.0, -5.9], "ωB97M(2)": [-16.8, -11.7, -8.1], "CCSD(T)": [-15.6, -10.7, -7.3]}}}}, "simulated_growth": {"about": "Simulated every 25 °C. Growth is the metal's atoms a nm² in the last cycle, and counts from 0.15. It's unlimited, as in chemical vapour deposition, if it's over 30 or if a dose of the precursor by itself still deposits over a quarter as much after 200 to 1,900 s of it, on the shared steps, which lack any traps or routes that this cycle's add. That deposit may then still be changing, by tenfold or more. What one reactant deposits otherwise is named at about that share, and etching is a net loss of the metal. Such rates assume an endless supply of gas. Self-limited growth needn't be saturated, since the cycle may clear the residues that stop a reactant by itself. A window is where growth is self-limited, the metal's share of the deposit is within 9 at.% of the film's, the precursor doesn't go on depositing with its residues, and no foreign solid is named. One is named only if it's favoured at the end of every dose (in unlimited growth, of the precursor's), among the elements and the incomplete set of compounds, nearly all binary, that were calculated. The face also has to hold over one atom a nm² of each of its foreign elements, even if only in whole ligands, so a solid may be favoured within a window too. Of several, the one that gains most for each of its atoms is named, though another may be more stable. Wherever growth passed those tests as self-limited, up to five cycles were also run with the precursor's dose 100 times as long, and likewise with that of any co-reactant with Al or Zn. The precursor's part of a deposit is its metal, and that co-reactant's is all the rest. Unless that part was then under 4.5 atoms a nm², or under 7.5 times the usual growth, whole runs followed with the dose 10 and 100 times as long, and one that swings gives its mean. A rise from one length to the next is steep if each usual dose's length adds over 0.15 atoms a nm², and over a quarter of the usual growth. Growth doesn't count as self-limited where that part passes 45 atoms a nm² (80 for the precursor on a metal, with a co-reactant of Si or B, or with one of Al or Zn where the precursor alone deposits under 0.15) with or after a steep rise, even if it then levels off. Where the hundredfold dose gave under 45, but over 13.5 and over 22.5 times the usual growth, a dose 1,000 times as long was run too, which counts only if its own rise is steep. All those runs start from the clean face, which a longer dose can poison sooner, so a rise can be missed. The amounts are given up to 400 °C, and not for the further runs. All four functionals put every checked deposition from a halide, a carbonyl or RuO4 too far uphill, by about half of its enthalpy's mean size, so a lack of growth, or etching, may be false even where they agree.", "doubt": "The precursor's carbon has no sink in the model's main runs, so any that stays shuts the face, and limits the growth by assumption. A lack of deposition by the precursor alone, or a window's upper end, is therefore no sign that it's stable. In the other limit, if its carbon can also become graphite with no barrier, which may be too easy, the precursor alone first goes on depositing at 300 °C in rev-vdW-DF2. Only bare C atoms and chains become graphite, so any other fragments can jam the face, and delay that by over 100 K. Whether rev-vdW-DF2 has a window rests on which adsorbates are assumed to crowd each other.", "rev-vdW-DF2": {"outcomes": {"50 to 275 °C": "no growth of Ru, with solid C favoured", "300 °C": "self-limited growth, with solid C favoured", "325 to 375 °C": "self-limited growth", "400 to 425 °C": "self-limited growth; the precursor by itself deposits more if its residues can form RuC (which is unstable to its elements at 300 °C, and so stands for an impure film)", "450 °C": "growth; the deposit rises steeply with a longer dose of Ru(tmm)(CO)3, to several layers; the precursor by itself deposits more if its residues can form RuC (which is unstable to its elements at 300 °C, and so stands for an impure film)", "475 to 650 °C": "unlimited growth, with solid C favoured; the precursor by itself deposits more if its residues can form RuC (which is unstable to its elements at 300 °C, and so stands for an impure film)"}, "°C": [100, 150, 200, 250, 300, 350, 400], "Ru in a cycle": [0, 0, 0, 0.0074, 3.8, 3.9, 4.4], "Ru from the precursor alone, with no sink for its carbon": [0, 0, 0, 0, 0.01, 0.12, 0.43], "the same if its residues can form solids": [0, 0, 0.0057, 0, 0.0053, 0.26, 1.4], "Ru from the precursor alone, if its residues can form solids, and its carbon graphite, with no barrier": [0.018, 0, 0, 0, 5.3, 5.5, 9.0], "atoms a nm² in a cycle with longer doses of Ru(tmm)(CO)3": {"400 °C": {"times as long": [1, 10, 100], "Ru": [4.4, 9.9, 58]}}, "C left in broken ligands by its first dose": [8.2, 15, 16, 15, 15, 14, 13], "at_275_°C_where_the_cycles_give_no_growth": {"left_on_each_nm2": {"N*": 7.9, "CH2CC*": 4.3, "CH*": 1.0, "CHC*": 0.22}, "most_limiting_step": "C* + N* → CN*, in the dose and purge of N2H4. Its barrier on the bare face is 2.32 eV. Made ten times faster both ways, it raises the growth a few cycles later from 0.03 to 3, the most of 26 tried that pile up no residue. Over the last 20 of 200 more cycles the mean growth is 3 with that haste, and 0.029 without."}}, "r²SCAN+rVV10": {"outcomes": {"50 to 325 °C": "no growth of Ru, with solid C favoured", "350 to 400 °C": "self-limited growth", "425 to 450 °C": "self-limited growth; the precursor by itself deposits more if its residues can form RuC (which is unstable to its elements at 300 °C, and so stands for an impure film)", "475 °C": "growth; the deposit rises steeply with a longer dose of Ru(tmm)(CO)3, to several layers; the precursor by itself deposits more if its residues can form RuC (which is unstable to its elements at 300 °C, and so stands for an impure film)", "500 to 650 °C": "unlimited growth, with solid C favoured; the precursor by itself deposits more if its residues can form RuC (which is unstable to its elements at 300 °C, and so stands for an impure film)"}, "°C": [100, 150, 200, 250, 300, 350, 400], "Ru in a cycle": [0, 0, 0, 0, 0.026, 4.0, 4.1], "Ru from the precursor alone, with no sink for its carbon": [0.014, 0, 0, 0, 0, 0.042, 0.21], "the same if its residues can form solids": [0.014, 0, 0, 0, 0, 0.067, 0.51], "Ru from the precursor alone, if its residues can form solids, and its carbon graphite, with no barrier": [0.015, 0, 0, 0, 0.0056, 5.4, 6.0], "still_changing_in_the_last_cycle": "100 °C", "C left in broken ligands by its first dose": [7.9, 11, 16, 16, 15, 15, 14], "at_325_°C_where_the_cycles_give_no_growth": {"left_on_each_nm2": {"N*": 7.9, "CH2CC*": 3.5, "CH*": 1.2, "CHC*": 0.62}, "most_limiting_step": "C* + N* → CN*, in the dose and purge of N2H4. Its barrier on the bare face is 2.52 eV. Made ten times faster both ways, it raises the growth a few cycles later from 0.14 to 4, the most of 29 tried that pile up no residue. Over the last 20 of 200 more cycles the mean growth is 4 with that haste, and 0.14 without."}}, "optB88-vdW": {"outcomes": {"50 to 250 °C": "no growth of Ru, with solid C favoured", "275 °C": "self-limited growth, with solid C favoured", "300 to 350 °C": "self-limited growth", "375 to 650 °C": "unlimited growth, with solid C favoured; the precursor by itself deposits more if its residues can form RuC (which is unstable to its elements at 300 °C, and so stands for an impure film)"}, "°C": [100, 150, 200, 250, 300, 350, 400], "Ru in a cycle": [0, 0, 0.0054, 0.015, 4.2, 4.7, 6.6], "Ru from the precursor alone, with no sink for its carbon": [0, 0, 0, 0.0052, 0.024, 0.96, 3.9], "the same if its residues can form solids": [0, 0, 0.006, 0, 0.047, 1.1, 6.3], "Ru from the precursor alone, if its residues can form solids, and its carbon graphite, with no barrier": [0, 0, 0, 0, 5.2, 5.5, 10], "still_changing_in_the_last_cycle": "75 °C", "C left in broken ligands by its first dose": [8.3, 16, 15, 15, 15, 14, 12], "at_250_°C_where_the_cycles_give_no_growth": {"left_on_each_nm2": {"N*": 8.4, "CH2CC*": 4.8, "CH*": 0.25, "CH3CC*": 0.099}, "most_limiting_step": "C* + N* → CN*, in the dose and purge of N2H4. Its barrier on the bare face is 2.32 eV. Made ten times faster both ways, it raises the growth a few cycles later from 0.015 to 1.8, the most of 29 tried that pile up no residue. Over the last 20 of 200 more cycles the mean growth is 1.8 with that haste, and 0.015 without."}}, "RPBE": {"outcomes": {"50 to 275 °C": "no growth of Ru, with solid C favoured", "300 to 325 °C": "self-limited growth, with solid C favoured", "350 to 650 °C": "self-limited growth"}, "°C": [100, 150, 200, 250, 300, 350, 400], "Ru in a cycle": [0, 0, 0, 0.042, 0.38, 1.2, 1.5], "Ru from the precursor alone, with no sink for its carbon": [0, 0, 0, 0, 0, 0, 0], "Ru from the precursor alone, if its residues can form solids, and its carbon graphite, with no barrier": [0, 0, 5.4, 58, 910, 3600, 4700], "C left in broken ligands by its first dose": [5.5, 9.5, 9.1, 7.7, 5.0, 4.2, 4.2], "at_275_°C_where_the_cycles_give_no_growth": {"left_on_each_nm2": {"N*": 6.0, "C*": 3.7, "CN*": 0.14}, "most_limiting_step": "C* + N* → CN*, in the dose and purge of N2H4. Its barrier on the bare face is 2.24 eV. Made ten times faster both ways, it raises the growth a few cycles later from 0.14 to 0.52, the most of 24 tried that pile up no residue. Over the last 20 of 200 more cycles the mean growth is 0.52 with that haste, and 0.14 without."}}, "rev-vdW-DF2, if every adsorbate crowds every other": {"50 to 175 °C": "no growth of Ru, with solid C favoured", "200 to 300 °C": "no growth of Ru", "325 °C": "unlimited growth; the precursor by itself deposits more if its residues can form RuC (which is unstable to its elements at 300 °C, and so stands for an impure film)", "350 to 650 °C": "unlimited growth, with solid C favoured; the precursor by itself deposits more if its residues can form RuC (which is unstable to its elements at 300 °C, and so stands for an impure film)"}}, "one_simulated_cycle": {"about": "Cycle 3 of rev-vdW-DF2's simulation at 350 °C, on each nm². Only the largest amounts are given.", "doses": [{"dose": "Ru(tmm)(CO)3", "gases_given_off_less_taken_up": {"CO(g)": 12, "H2(g)": 5.4, "HCN(g)": 4.2, "Ru(tmm)(CO)3(g)": -3.9, "C2H2(g)": 0.52, "N2(g)": 0.067, "CH3CCH(g)": 0.025}, "left_after_its_purge": {"N*": 7.2, "CH2CC*": 3.2, "C2*": 1.7, "CH*": 0.5, "CHC*": 0.37}}, {"dose": "N2H4", "gases_given_off_less_taken_up": {"H2(g)": 91, "N2H4(g)": -48, "N2(g)": 36, "HCN(g)": 10, "NHNH(g)": 4.5}, "left_after_its_purge": {"N*": 7.7, "CN*": 3.9}}]}, "simulated_window_up_to_400_°C": {"rev-vdW-DF2": "325 to 375 °C", "r²SCAN+rVV10": "350 to 400 °C", "optB88-vdW": "300 to 350 °C", "RPBE": "350 to 400 °C", "agreement": "All have one, and share 350 °C.", "rev-vdW-DF2, if every adsorbate crowds every other": "none", "what the precursor's own deposition leaves of each window if its carbon can also become graphite with no barrier": {"rev-vdW-DF2": "none", "r²SCAN+rVV10": "none", "optB88-vdW": "none", "RPBE": "none"}, "caveat": "Within rev-vdW-DF2's window, a long dose of the precursor by itself favours solid C. It might go on decomposing on that solid, which the model can't show, so a real window may end far lower.", "solids_within_a_cycle": "At 350 °C rev-vdW-DF2 favours solid C after Ru(tmm)(CO)3, by 1.15 eV an atom. The model keeps such atoms on top, for another dose to remove, so a real film may be less pure, or that solid.", "self-limited growth, without the window's other conditions": {"rev-vdW-DF2": "300 to 400 °C", "r²SCAN+rVV10": "350 to 400 °C", "optB88-vdW": "275 to 350 °C", "RPBE": "300 to 400 °C"}}}